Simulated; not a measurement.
{"formula": "ZrVTe4", "space_group": "P2/m", "property": "Bader charges", "method": {"name": "r²SCAN+rVV10, with Bader's analysis of the density", "program": "our DFT code", "known_error": "In our tests on over 100 crystals, our DFT code's and VASP's mean charges of an element differed by 0.01 e in the median, and by about 0.3 e at most, in perchlorates, where our DFT code's match a calculation with all the electrons."}, "notes": ["Sites are numbered by element in the order of the structure's list, and are given only where an element's atoms differ by 0.05 e or more.", "A Bader charge is not an oxidation state: in a salt it's usually smaller, and in an alloy it also counts how the atoms share the space.", "Our own script averages the atoms' charges, and gives any maximum of the density on a bond between two like atoms of a non-metal or metalloid to those atoms.", "Electrons between the atoms, as in an electride, count as an atom's unless the density has a maximum there.", "The values leave out spin–orbit coupling.", "The remaining notes are on the crystal's structure and ground state.", "r²SCAN+rVV10 can give a metal moments that are too large, or that the real one lacks, and can choose the wrong order."], "values": {"mean_charges_e": {"Zr": 1.7, "V": 1.16, "Te": -0.72}, "charges_of_unlike_sites_e": {"Te1": -0.68, "Te2": -0.75}, "mean_basin_volumes_Å3": {"Zr": 14.7, "V": 12.0, "Te": 35.6}}, "structure": {"cell": {"a": 6.677, "b": 3.819, "c": 6.633, "beta": 90.16}, "sites": [["Zr", "1a", 0, 0, 0], ["V", "1e", 0.5, 0.5, 0], ["Te", "2m", 0.3467, 0, 0.7443], ["Te", "2n", 0.1777, 0.5, 0.2694]], "relaxed_in": "r²SCAN+rVV10", "starting_structure": "a calculated one, made by putting other elements into a structure from the Materials Project or the Crystallography Open Database and relaxing it with the learned potential PET-OMat"}, "ground_state": {"method": "r²SCAN+rVV10", "program": "our DFT code", "energy_above_hull_meV_per_atom": 74, "magnetic_order": "ferromagnetic"}, "run_times": {"this_property": ["Our DFT code, r²SCAN+rVV10 single point with Bader charges (6 atoms, 512 k-points, spin-polarised): 47 s on 16 vCPUs (AMD EPYC)."]}}